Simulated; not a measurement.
{"formula": "Nb8Mn", "space_group": "I4/mmm", "property": "magnetic moments under pressure", "method": {"name": "r²SCAN, from cells of slightly less and more volume with the shape and atoms relaxed, at 0 K", "program": "dft", "known_error": "In our tests of r²SCAN on three strongly magnetic metals, the net moment's fall with pressure was within 12% of the measured one in two of them, but three times too small in YFe₂, and in 29 crystals whose d ln m/d ln V was 1 or more, another meta-GGA found no magnetic order in half, and typically differed by a factor of two in the rest."}, "notes": ["The remaining notes are on the crystal's structure and ground state.", "r²SCAN can give a metal moments that are too large, or that the real one lacks, and can choose the wrong order."], "values": {"log_moment_slope_with_log_volume": 2.12, "hydrostatic_bulk_modulus_GPa": 152}, "structure": {"cell": {"a": 9.755, "c": 3.317}, "sites": [["Nb", "8h", 0.3352, 0.3352, 0], ["Nb", "8i", 0.3293, 0, 0], ["Mn", "2a", 0, 0, 0]], "relaxed_in": "r²SCAN", "starting_structure": "a calculated one from the Alexandria database"}, "ground_state": {"method": "r²SCAN", "program": "dft", "energy_above_hull_meV_per_atom": 26, "magnetic_order": "ferromagnetic"}, "notes_on_the_results": {"notes": ["With 2% less and more volume (steps of 0.02 in ln V), and the shape and atoms relaxed, in the same magnetic order, the pressure changes by +3.14 and −2.92 GPa, which is a bulk modulus of 152 GPa. Each 1% of volume changes a by 0.31% and c by 0.39%.", "The integral of the spin density's size, which is 0.57 μB per atom, changes by −4.69% when squeezed and by +3.81% when stretched, so d ln m/d ln V is 2.12. The net moment changes by −0.128 and +0.148 μB per formula unit."]}, "run_times": {"this_property": ["r²SCAN relaxation in a fixed cell, 5 runs (9 atoms, 648 k-points, spin-polarised): from 16 s (1 step) to 24 s (4 steps) on 16 vCPUs (AMD EPYC), summing to 99 s."]}}